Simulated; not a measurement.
{"formula": "Gd3Au4Al2", "space_group": "C2/m", "property": "relaxed structure and formation energy", "method": {"name": "r²SCAN", "program": "our DFT code", "known_error": "On alloys and other crystals with few anions or none in our tests, it missed measured formation enthalpies by 0.05 eV per atom and volumes by 1.5% on average. Its competing phases and elements may have used any of our builds. Put on one zero, their energies agreed within 0.13 meV per atom in nine of ten, but about one magnetic run in fifty ended in another state."}, "notes": ["A learned potential took the relaxation's first steps, and DFT finished it. No distortion of lower symmetry was looked for, except any that an order of spins or orbitals brings, so the crystal may be unstable against one.", "The values with spin–orbit coupling rest on a further run, with no atom moved and the spins started along c. All the others leave it out. In our tests on six compounds, our DFT code and VASP differed by 0.01 eV per atom on average in the coupling's effect on the formation energy.", "The hull is built from a list of measured and predicted phases of these elements, in the same method. Most of those were relaxed by a learned potential and then loosely by DFT, which in a few left the potential's cell as it was.", "In our tests the cohesive energies of 22 transition metals missed by 0.4 eV per atom on average, and a compound carries its elements' errors in proportion.", "The states at the Fermi level are averaged over about 0.1 eV.", "A label such as Gd1 counts that element's sites, in the structure's order.", "The formation energy is relative to ferromagnetic hcp Gd, fcc Au and fcc Al.", "Our list of phases has no other structure of this formula, so none was compared.", "r²SCAN can choose the wrong magnetic order in a metal."], "structure": {"cell": {"a": 10.909, "b": 4.529, "c": 8.682, "beta": 114.89}, "sites": [["Gd", "2a", 0, 0, 0], ["Gd", "4i", 0.3587, 0, 0.3099], ["Au", "4i", 0.0853, 0, 0.4061], ["Au", "4i", 0.2837, 0, 0.9266], ["Al", "4i", 0.3411, 0, 0.6679]], "relaxed_in": "r²SCAN", "before_relaxation": {"source": "a guess, made by putting other elements into another crystal's structure, and relaxing or resizing it with learned potentials", "space_group": "C2/m", "cell": {"a": 10.791, "b": 4.561, "c": 8.695, "beta": 114.93}, "sites": [["Gd", "2a", 0, 0, 0], ["Gd", "4i", 0.358, 0, 0.3093], ["Au", "4i", 0.0868, 0, 0.4062], ["Au", "4i", 0.2832, 0, 0.9269], ["Al", "4i", 0.3424, 0, 0.6693]]}}, "values": {"formation_energy_eV_per_atom": -0.835, "energy_above_hull_meV_per_atom": 0, "cohesive_energy_eV_per_atom": 4.5, "band_gap_eV": 0.0, "states_at_fermi_level_per_eV_per_atom": 0.51, "unenhanced_sommerfeld_coefficient_mJ_per_K2_per_mol_of_atoms": 1.21, "density_g_per_cm3": 11.21, "volume_Å3_per_atom": 21.62, "magnetic_order": "antiferromagnetic", "kind_of_order_is_decided_in_this_method": true, "net_moment_μB_per_formula_unit": 0.0, "formation_energy_with_spin_orbit_eV_per_atom": -0.868, "band_gap_with_spin_orbit_eV": 0.0, "states_at_fermi_level_with_spin_orbit_per_eV_per_atom": 0.53, "dimensions_of_bonding": 3, "is_polar": false, "nearest_neighbours_Å": {"Au–Al": 2.57, "Gd–Au": 3.01}, "neighbours": {"Gd1": "8 Au (4 at 3.14, 2 at 3.25 and 2 at 3.41 Å), 4 Al at 3.50 Å and 2 Gd at 3.70 Å", "Gd2": "8 Au at 3.01 to 3.42 Å, 4 Al (1 at 3.19 and 3 at 3.20 Å) and 2 Gd at 3.44 and 3.70 Å", "Au1": "3 Al (2 at 2.57 and 1 at 2.76 Å), 1 Au at 2.95 Å and 6 Gd at 3.19 to 3.42 Å", "Au2": "1 Al at 2.57 Å, 2 Au at 2.84 Å and 6 Gd at 3.01 to 3.41 Å", "Al": "4 Au (3 at 2.57 and 1 at 2.76 Å) and 6 Gd (1 at 3.19, 3 at 3.20 and 2 at 3.50 Å)"}, "shortest_distances_of_other_pairs_Å": {"Al–Al": 3.56}, "lowest_mixture_of_other_formulas": [{"formula": "Gd3Au4Al4", "space_group": "Immm", "share_of_atoms": 0.611, "formation_energy_eV_per_atom": -0.806, "structure_is_by_analogy": true}, {"formula": "GdAu", "space_group": "Cmcm", "share_of_atoms": 0.222, "formation_energy_eV_per_atom": -0.883, "structure_is_by_analogy": true}, {"formula": "GdAu2", "space_group": "I4/mmm", "share_of_atoms": 0.167, "formation_energy_eV_per_atom": -0.852, "structure_is_from": "the Materials Project"}], "energy_above_that_mixture_meV_per_atom": -4}, "notes_on_the_results": {"notes": ["The relaxed crystal is itself among the listed phases, one built by analogy with a form of Nd₃Au₄Al₂."]}, "run_times": {"relaxation_and_ground_state": ["The learned potential PET-OMat, first guess at the structure, which DFT may not use (9 atoms): 9 s on 4 vCPUs (AMD EPYC).", "Our DFT code, r²SCAN single point (9 atoms, 60 k-points, spin-polarised): 13 s on 4 vCPUs (AMD EPYC).", "Our DFT code, r²SCAN single point, 19 runs (spin-polarised): from 7 s (9 atoms, 240 k-points, light settings) to 48 s (18 atoms, 270 k-points) on 16 vCPUs, summing to 6.6 min.", "Our DFT code, r²SCAN relaxation, 2 runs (spin-polarised): 13 s (9 atoms, 192 k-points, 5 steps) and 62 s (18 atoms, 270 k-points, 4 steps) on 16 vCPUs.", "Our DFT code, r²SCAN single point with band energies (18 atoms, 270 k-points, bands at 178 k-points, spin-polarised): 1.9 min on 16 vCPUs (Intel Xeon).", "Our DFT code, r²SCAN single point with density of states (18 atoms, 60 k-points, 480-point k-mesh for the density of states, spin-polarised): 54 s on 16 vCPUs (Intel Xeon).", "Our DFT code, r²SCAN+SOC single point with density of states (18 atoms, 60 k-points, 480-point k-mesh for the density of states): 3.4 min on 16 vCPUs (Intel Xeon).", "Together these used 3.8 vCPU-hours."]}}